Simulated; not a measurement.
{"formula": "La2NiAg2", "space_group": "C2/m", "property": "optical response and colour of a metal", "method": {"name": "r²SCAN", "program": "dft", "known_error": "In our tests on 21 metals, its reflectance near 633 nm missed the measured one by 4 percentage points in the median, but by 19 to 28 in copper, TiN and AuAl₂, and in an earlier test by 38 in VN."}, "notes": ["The spectrum is that of independent particles, without local fields or spin–orbit coupling. The free electrons' damping isn't calculated, but taken as 0.1 eV. The transitions between bands are smeared by 0.1 eV, and their lifetimes, which would smooth peaks and dips, are left out.", "A reflectance is a flat surface's at normal incidence, and the colour is that of its mirror reflection in daylight. They and ε are means over polarisations. The film is free-standing and has that mean ε, and the sunlight is AM1.5G. The sphere is far smaller than the wavelength, and a value for a range is a mean over photon energy.", "r²SCAN puts the filled d bands of Ag too high, so any transitions from them begin too low, in a true metal by some tenths of an eV. r²SCAN misplaces the f levels of La, so the transitions from or to them are unreliable.", "The lowest plasmon is taken as the first energy at which ε₁ rises through zero with an ε₂ under 2, or under 5 if that zero is sharp. The strongest peak of energy loss can lie far higher. Over 8 eV ε₁ often grazes zero, so the plasmon can be many eV wide, and another zero could have counted. Its energy hasn't been tested against measurement."], "structure": {"cell": {"a": 11.395, "b": 3.991, "c": 12.02, "beta": 115.03}, "sites": [["La", "4i", 0.0612, 0, 0.3562], ["La", "4i", 0.2002, 0, 0.1226], ["Ni", "4i", 0.2839, 0, 0.6978], ["Ag", "4i", 0.369, 0, 0.4164], ["Ag", "4i", 0.4786, 0, 0.1139]], "relaxed_in": "r²SCAN", "starting_structure": "a calculated one from the Alexandria database"}, "values": {"unscreened_plasma_energy_of_free_electrons_eV": 2.85, "least_unscreened_plasma_energy_over_polarisations_eV": 2.41, "polarisation_of_plasmon_and_onset": "in the direction in which the crystal conducts best", "lowest_plasmon_eV": 10.37, "interband_onset_eV": null, "reflectance_percent": {"450 nm": 52, "550 nm": 52, "633 nm": 56, "650 nm": 56}, "permittivity_at_633_nm": {"ε1": -4.3, "ε2": 16}, "interband_ε2": {"0.5 eV": 78, "0.75 eV": 50, "1 eV": 37, "1.25 eV": 26, "1.5 eV": 21, "2 eV": 16, "3 eV": 10, "5 eV": 4.0}, "plasmonic_quality_−ε1/ε2_at_633_nm": 0.27, "colour_CIELAB": {"L*": 78, "a*": 2, "b*": 2, "C*": 3}, "sunlight_absorbed_by_an_opaque_piece_percent": 41, "daylight_through_a_10_nm_film_percent": 31, "width_of_hyperbolic_range_eV": 0.0, "absorption_of_a_small_sphere_in_water_um2_per_um3": {"400 to 700 nm": 21, "700 to 1350 nm": 5.9}, "mean_interband_ε2_from_800_to_2500_nm": 39}, "ground_state": {"method": "r²SCAN", "program": "dft", "energy_above_hull_meV_per_atom": 37, "magnetic_order": "none"}, "notes_on_the_results": {"notes": ["The free electrons' plasma energy is 2.85 eV (3.3 along b, 2.8 nearly perpendicular to the ab plane and 2.4 at 3° from a). The plasmon is given for light polarised in the direction in which the crystal conducts best. With the transitions between bands, the lowest plasmon lies at 10.37 eV, where that polarisation's ε₁ rises through zero and ε₂, with the free electrons' part, is 0.88.", "Up to 8 eV, the mean ε₂ of the transitions between bands has a local peak of 5.5 at 5.9 eV. For light polarised in the direction in which the crystal conducts best, the ε₂ of the transitions between bands is already over 1 at 0.3 eV, the lowest energy that is looked at, so no onset is given. A clear window, in which it stays under 1 just above the plasmon, is looked for only where the plasmon lies under 5 eV.", "At 633 nm, depending on the polarisation, the reflectance runs from 53 to 62%, a contrast of 9 points.", "The absorption of a small sphere of it in water has no strong, clear peak between 0.5 and 5 eV, but rises to 83 μm² per μm³ by 5 eV. The sphere's plasmon needs ε₁ near −3.5 and a small ε₂.", "From 4.70 eV to 6.10 eV, ε₁ is negative for one polarisation and positive for another, and that is the widest of several such stretches. But to count as hyperbolic it has to be larger in size than ε₂ in both, and no such range is 0.05 eV wide. Within that stretch it comes nearest at 5.03 eV, where ε is −1.1 + 3.9i along b and 1.0 + 3.5i at 49° from a."]}, "run_times": {"this_property": ["r²SCAN single point with independent-particle optics (10 atoms, 288 k-points, 144-point k-mesh for the optics, 207 bands, k·p interpolation between the k-points): 43 s on 16 vCPUs (AMD EPYC)."]}}